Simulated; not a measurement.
{"series": "The residual resistivity of NbSi2 (C40) with O between the sites", "what_changes": "their number", "about": "These values are gathered from the members' own records, and the series may have further members that aren't given here. A pair of members is compared in the methods that have both. The methods disagree on it if two put it in opposite orders, each by more than any stated margin, and it's otherwise too close to tell if one is within that margin. Signs are counted likewise. A percentage is null where the mean size is within the margin. Agreement between methods doesn't show that they're right.", "quantities": [{"quantity": "the residual resistivity, in µΩ·cm", "methods_and_checks": ["The Kubo–Greenwood formula on plane-wave DFT in VASP, with our own extrapolation from an added scattering rate η to none, in three random supercells of about 200 sites, with their atoms at rest after relaxations by a learned potential and then PBEsol. That potential alone chose the place between the sites. The cells' scatter leaves a value unsure by several per cent or more, in all the methods alike, so close members' order is unsure. We didn't calculate whether a crystal would hold so much disorder. We compared about 680 of our results with about 3 defects for each 100 sites, in PBEsol, with the dilute limit by another method and program, which they needn't match exactly. In hosts with ample carriers, about 530 defects with no spin gave a median of 0.99 times that limit, with four fifths between 0.78 and 1.22 times, and all between 0.3 and 2.5. Another 70 weak scatterers, whose limit is under 5 µΩ·cm, gave 0.8 to 2.3 times, and 34 that were run with spin 0.2 to 1.9. In semimetals and other hosts with few carriers, 46 gave 0.1 to 3.3 times. That leaves out the cases that we call unresolved and ten whose guests lay in another place, and no larger amount was compared. The functionals share these errors, so their spread is no bound on them. This method narrowly passed its lab check on crystals. r²SCAN (or PBEsol, for three with moments) was off by a factor of 1.32 on average, where our limit for passing is 1.35, against the measured residual resistivities of 21 crystals with 2 to 26% of vacancies or solutes. It gave 0.6 to 1.3 times the measured value, but 3.5 times for one nitride whose perfect crystal is unstable. It put in the right order all ten pairs that differ only in amount, and whose measured values differ by over 20%. None had interstitials or exchanged atoms, and none was of NiAl, TiN, Ru, Mo, Rh or Ir."], "members": [{"member": "3.2 for each 100 of all its sites", "r²SCAN": 114.0, "PBEsol": 113.0, "LDA": 114.0}, {"member": "5.8 for each 100 of all its sites", "r²SCAN": 207.0, "PBEsol": 199.0, "LDA": 201.0}, {"member": "12.2 for each 100 of all its sites", "r²SCAN": 296.0, "PBEsol": 281.0, "LDA": 280.0}], "agreement": {"margin": 2.0, "all methods": {"on_each_member's_sign": {"agree": 3, "disagree": 0}, "on_each_pair's_order": {"agree": 3, "disagree": 0}}, "PBEsol against r²SCAN": {"on_each_member's_sign": {"agree": 3, "disagree": 0}, "on_each_pair's_order": {"agree": 3, "disagree": 0}, "mean_difference": -8.0, "mean_absolute_difference_as_percent_of_the_mean_size": 3.9, "mean_absolute_difference_in_changes_between_members_as_percent_of_their_mean_size": 7.7}, "LDA against r²SCAN": {"on_each_member's_sign": {"agree": 3, "disagree": 0}, "on_each_pair's_order": {"agree": 3, "disagree": 0}, "mean_difference": -7.33, "mean_absolute_difference_as_percent_of_the_mean_size": 3.6, "mean_absolute_difference_in_changes_between_members_as_percent_of_their_mean_size": 8.8}}}]}